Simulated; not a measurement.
{"material": "amorphous ZrO₂", "defect": "La in place of Zr", "method": "These results are calculated by density functional theory, in the hybrid HSE06 unless a key names another functional. The film is modelled by 6 periodic cells, with no surface, which were chosen from 12 for a low energy and a wide gap. First the learned potential PET-MAD-S 1.6 quenched them from the melt at about 70 K/ps, with springs to keep hot anions from pairing. r²SCAN then aged each by keeping whichever of over 100 local disturbances lowered it, and r²SCAN+rVV10 relaxed it to zero stress. Plain r²SCAN then relaxed its atoms once more. Each site is a random Zr atom of a cell. The film only relaxes about the defect, and isn't melted or annealed with it, so an impurity that was there during growth may be bonded otherwise. Our plane-wave PAW DFT code relaxed each charge at fixed volume and spin, first in r²SCAN (500 eV) from distorted starts and from the neighbouring charges' structures, and then in HSE06 (450 eV) from the best of those, at Γ. Spin–orbit coupling and zero-point motion are left out. Charged cells have Kumagai and Oba's correction, and vertical levels that of Gake et al., both in our own code, with the film's dielectric constants from perturbation theory in r²SCAN, at Γ in one to three of its cells.", "known_error": "In our tests, mostly on vacancies, H and main-group guests in oxides and nitrides, a site's thermodynamic level in HSE06 moved by 0.05 eV in VASP at the same structures (root mean square), by 0.2 in a cell four times as large, and by 0.2 with 60% more starts, which moved a mean of six sites by 0.1. Most hardly moved, and a few by 1 eV or more. Those starts moved HSE06's vertical levels by 0.4 eV, and formation energies in both HSE06 and r²SCAN by 0.2, apart from two sites in Si₃N₄. Where we compared them, HSE06's gaps of such cells lay from about 1.5 eV under measured ones (SiO₂ and AlN) to about 1 over (Nb₂O₅), so whether a level near an edge is in a real film's gap isn't settled.", "check_against_measurements": "In HSE06, eleven vertical levels in amorphous oxides were 0.9 eV from measured absorption, photoemission and detrapping energies (root mean square), which misses our bar of 0.6, though an absorption also has the attraction that these leave out. The error in a change was 1.2 eV, against 2.1 for predicting none. HSE06's thermodynamic levels in two silicate glasses failed against redox potentials in melts: under 80% of pairs were in order, and changes were worse than predicting none. A melt compensates each charge and these cells don't, and the errors follow the defect's charge, by about 1 eV for each unit.", "definitions": "A level is the Fermi level at which two relaxed charges are equal in energy, whatever barrier lies between them. A vertical level keeps the atoms of its first charge, and has no attraction between electron and hole. Each method's edges are its own highest filled and lowest empty levels of the same cell with nothing added. They can be tail states, and they and the film's own traps can lie on the miscoordinated atoms that a fast quench leaves. U is the level at which a charge gains an electron less that at which it loses one. It is given only at sites where every carrier is on or beside the defect, and the spin on the La changes in both steps with no bond between anions made or broken, so its mean needn't be the difference of the mean levels. A carrier counts as spread if under about half of it lies in a sphere of 15 atoms' volume. So small a cell can't hold a shallow, hydrogen-like state. A state with no unpaired electron is spin-restricted. Each method has its own state of each charge, which is the lowest that it found, except that one with a spread carrier has to be 0.7 eV lower to count, and one with a carrier trapped elsewhere 0.5 eV. Charges that weren't tried can be lower, as the film itself can trap further carriers. A bond is any contact within 0.45 Å of the covalent radii's sum that no third atom bridges at over 80°. Formation energies have the Fermi level at the method's own valence edge, and exchange atoms with double hcp La and ω-Zr. They leave out what the glass itself gained, where undoing the defect shows a gain. If the La held all the change, its formal valence would be the charge plus 4. An atom's spin or share is that in its Voronoi cell.", "charges_tried": ["0", "−1"], "site": "1 of 6", "place_angstrom": [8.75, 6.02, 10.06], "bonds_of_the_Zr_that_was_there_in_r2scan": "O at 2.04, O at 2.11, O at 2.12, O at 2.13, O at 2.14, O at 2.37, O at 2.46 Å", "the_host_cells_atoms_by_number_of_bonds_in_r2scan": {"O": {"2": 1, "3": 48, "4": 23}, "Zr": {"5": 1, "6": 12, "7": 23}}, "structure_before_relaxing_made_from_the_r2scan_host": {"lattice_angstrom": [[10.781, -0.243, 0.271], [-0.239, 11.402, 0.036], [0.272, 0.034, 10.858]], "positions_angstrom": {"O1": [11.08, 0.84, 10.55], "O2": [0.97, 1.37, 7.25], "O3": [10.12, 6.13, 8.56], "O4": [5.57, 4.63, 1.1], "O5": [1.54, 9.35, 1.35], "O6": [9.0, 8.12, 9.72], "O7": [5.75, 11.24, 7.45], "O8": [2.54, 5.81, 5.42], "O9": [9.94, 6.13, 0.72], "O10": [10.01, 3.56, 1.99], "O11": [0.52, 10.02, 9.43], "O12": [8.1, 4.27, 5.64], "O13": [11.04, 8.69, 3.85], "O14": [5.45, 4.95, 3.89], "O15": [10.36, 9.97, 7.36], "O16": [4.99, 7.62, 0.93], "O17": [-0.52, 7.84, 6.15], "O18": [5.62, 1.86, 1.36], "O19": [8.41, 4.07, 10.84], "O20": [6.07, 11.73, 3.92], "O21": [2.15, 5.17, 8.2], "O22": [10.06, 2.67, 4.63], "O23": [7.68, 6.67, 6.72], "O24": [0.89, 3.88, 10.21], "O25": [4.41, 1.62, 6.08], "O26": [2.54, 5.73, 0.32], "O27": [3.29, 10.88, 4.7], "O28": [9.12, -0.2, 4.6], "O29": [1.23, 0.35, 2.14], "O30": [2.76, -0.11, 10.47], "O31": [3.28, 3.02, 0.6], "O32": [5.83, 7.79, 3.59], "O33": [5.27, 1.02, 9.83], "O34": [-0.43, 5.56, 4.37], "O35": [0.93, 6.89, 2.11], "O36": [8.14, 5.87, 2.97], "O37": [4.39, 6.22, 8.71], "O38": [1.71, 8.08, 8.19], "O39": [9.53, 9.22, 1.45], "O40": [6.79, 6.54, 9.44], "O41": [3.18, 8.34, 5.77], "O42": [7.19, 1.91, 5.92], "O43": [7.02, 2.24, 8.62], "O44": [8.09, 4.61, 8.17], "O45": [1.83, 4.36, 2.76], "O46": [7.95, 9.43, 6.35], "O47": [5.34, 3.95, 9.29], "O48": [3.11, 2.7, 8.68], "O49": [8.62, 0.52, 7.54], "O50": [9.14, 12.41, 2.06], "O51": [3.34, 8.42, 10.37], "O52": [5.46, 3.86, 6.73], "O53": [7.6, 7.27, 0.99], "O54": [1.35, 13.51, 4.16], "O55": [4.26, 8.84, 8.1], "O56": [7.71, 1.47, 0.09], "O57": [8.6, 8.17, 4.15], "O58": [2.2, 3.26, 6.22], "O59": [4.01, -0.4, 2.04], "O60": [6.9, -1.09, 1.78], "O61": [2.76, 11.06, 7.49], "O62": [4.19, 2.66, 3.62], "O63": [8.66, 10.75, 9.94], "O64": [9.89, 2.33, 8.91], "O65": [3.8, 6.16, 2.57], "O66": [6.35, 9.64, 9.93], "O67": [5.17, 6.74, 6.21], "O68": [7.3, 2.79, 3.3], "O69": [0.91, -0.24, 4.74], "O70": [3.38, 8.62, 3.16], "O71": [10.54, 3.9, 6.92], "O72": [5.75, 9.67, 5.21], "Zr73": [6.19, 6.28, 2.16], "Zr74": [4.95, 2.17, 7.93], "Zr75": [7.76, 9.18, 0.33], "Zr76": [7.16, 0.15, 9.12], "Zr77": [3.02, 6.83, 7.28], "Zr78": [9.77, 7.43, 2.54], "Zr79": [0.27, 10.77, 0.55], "Zr80": [10.62, 0.96, 3.77], "Zr81": [2.57, 9.82, 9.11], "Zr82": [2.13, -1.22, 3.24], "Zr83": [5.73, 3.05, 4.8], "Zr84": [5.13, 9.99, 3.16], "Zr85": [10.4, 0.12, 8.64], "Zr86": [6.22, 5.5, 7.68], "Zr87": [3.86, 4.08, 2.33], "Zr88": [1.07, 3.33, 8.03], "Zr89": [9.64, 2.4, 0.26], "Zr90": [5.27, 7.92, 9.79], "Zr91": [7.38, -0.11, 5.74], "Zr92": [3.96, 6.89, 4.46], "Zr93": [7.01, 7.96, 5.35], "Zr94": [8.51, 2.8, 7.26], "Zr95": [2.76, 7.63, 1.37], "Zr96": [10.51, 8.19, 8.39], "Zr97": [3.4, 4.5, 9.7], "Zr98": [1.14, 4.1, 4.72], "Zr99": [0.68, 5.1, 1.08], "Zr100": [4.07, 1.07, 11.47], "Zr101": [4.12, 10.05, 6.43], "Zr102": [8.82, 4.11, 3.72], "Zr103": [6.63, 3.13, 10.69], "Zr104": [2.4, 1.22, 5.74], "Zr105": [7.3, 1.0, 2.21], "Zr106": [9.49, 5.68, 6.56], "Zr107": [9.9, 9.42, 5.4], "La108": [8.75, 6.02, 10.06]}}, "gap_in_hse06_ev": 5.28, "gap_in_r2scan_ev": 4.11, "levels": [{"charges": "0/−1", "above_valence_edge_in_hse06_ev": 1.41, "below_conduction_edge_in_hse06_ev": 3.87, "above_valence_edge_in_r2scan_ev": 0.43, "notes_on_hse06": ["Here a carrier lies mainly on the film's atoms beyond the defect's first neighbours at charge 0, in a trap that the film has anyway or that the defect made."]}], "states_in_hse06": [{"charge": "0", "unpaired_electrons": 1, "carriers": "some trapped elsewhere in the film", "lowest_of_the_charges_tried_at_fermi_levels": "below 1.41 eV", "formation_energy_in_r2scan_ev": 2.69, "bonds_of_the_added_La": "O at 2.29, O at 2.33, O at 2.36, O at 2.37, O at 2.45, O at 2.52, O at 2.58 Å", "atoms_with_most_spin": [{"atom": "O35", "spin": 0.57, "from_the_added_atom_angstrom": 4.5, "bonds": "Zr at 2.13, Zr at 2.20, Zr at 2.24 Å"}, {"atom": "O9", "spin": 0.42, "from_the_added_atom_angstrom": 2.4, "bonds": "Zr at 2.09, Zr at 2.15, La at 2.45 Å"}], "other_minima": [{"uncorrected_energy_over_this_in_hse06_ev": 0.46, "unpaired_electrons": 1}, {"uncorrected_energy_over_this_in_hse06_ev": 1.09, "unpaired_electrons": 1, "carriers": "on or beside the defect"}], "unpaired_electrons_tried_in_either_method": [1], "starts": {"HSE06": 3, "r²SCAN": 12}, "largest_force_ev_per_angstrom": 0.024, "relaxed_positions_of_atoms_that_moved_over_0.15_angstrom": {"O3": [10.24, 6.17, 8.38], "O9": [10.27, 6.27, 0.93], "O19": [8.38, 3.77, 10.95], "O40": [6.73, 6.69, 9.28], "O53": [7.68, 7.4, 1.16], "O56": [7.6, 1.3, 0.1], "Zr99": [0.79, 4.95, 1.16]}}, {"charge": "−1", "unpaired_electrons": 0, "lowest_of_the_charges_tried_at_fermi_levels": "above 1.41 eV", "formation_energy_in_r2scan_ev": 3.13, "correction_included_in_hse06_ev": -0.03, "bonds_of_the_added_La": "O at 2.29, O at 2.32, O at 2.35, O at 2.37, O at 2.53, O at 2.60, O at 2.77 Å", "unpaired_electrons_tried_in_either_method": [0], "starts": {"HSE06": 1, "r²SCAN": 8}, "largest_force_ev_per_angstrom": 0.022, "relaxed_positions_of_atoms_that_moved_over_0.15_angstrom": {"O3": [10.21, 6.18, 8.37], "O9": [9.57, 5.42, 1.84], "O10": [10.33, 3.04, 2.17], "O17": [-0.67, 7.91, 6.04], "O19": [8.39, 3.7, 11.0], "O24": [0.67, 3.98, 10.3], "O28": [9.16, -0.05, 4.63], "O35": [0.81, 6.97, 1.72], "O36": [7.86, 6.14, 3.58], "O40": [6.75, 6.65, 9.33], "O45": [1.91, 4.44, 2.87], "O50": [9.05, 12.22, 1.99], "O53": [7.78, 7.3, 1.26], "O56": [7.58, 1.25, 0.06], "O57": [8.59, 8.54, 3.99], "Zr78": [9.64, 7.4, 2.65], "Zr80": [10.6, 1.12, 3.66], "Zr89": [9.64, 2.25, 0.31], "Zr93": [7.12, 7.92, 5.18], "Zr99": [0.72, 4.93, 1.28], "Zr102": [8.89, 4.21, 3.62], "Zr103": [6.56, 2.98, 10.71], "La108": [8.81, 5.82, 10.16]}}]}